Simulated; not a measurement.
{"material": "A free film of polar orthorhombic (Pca2₁) ZrO2 with (001) faces, 6 layers of cations thick, at +3% biaxial strain, bare", "series": ["A free film of polar orthorhombic (Pca2₁) ZrO2 with (001) faces, 6 layers of cations thick, bare. What changes is the strain.", "A free film of a compound in the phase polar orthorhombic (Pca2₁) with (001) faces, 6 layers of cations thick, at +3% biaxial strain, bare. What changes is the compound.", "A free film of ZrO2 with faces that come from the fluorite cube's {100}, 6 layers of cations thick, at +3% biaxial strain, bare. What changes is the phase and its face.", "A free film of polar orthorhombic (Pca2₁) ZrO2 with (001) faces, 6 layers of cations thick, at +3% biaxial strain. What changes is what cancels the polarisation's bound charge."], "method": "Plane-wave PAW DFT in VASP 6.6.1, with static nuclei and a 600 eV cutoff, on a neutral periodic film of Zr12O24 with 14 Å of vacuum and a dipole correction. It was cut from the crystal's r²SCAN+rVV10 structure (indexed on a cell of 5.273, 5.062 and 5.085 Å at 90.0°, 90.0° and 90.0°), with a face of 5.214 × 5.431 Å at 90.0°. Energies are on a 2×2 k-mesh that is shifted off Γ. Levels are on a 2×2 one with Γ, which can miss a band's edge, and so are HSE06's energies, as differences from r²SCAN+rVV10's. One-shot HSE06 is HSE06's energy and levels on r²SCAN+rVV10's orbitals, without self-consistency. There is no vibrational energy, substrate or electrode. The learned potential PET-MAD, with an electrostatic term of ours, relaxed 376 arrangements of a face on 1 cut between the layers of cations, with the inside held, and then 24 whole films. It also relaxed 9 starts made from the forms that like films take at another thickness or strain, in a smaller cell or in a like compound. With steps from PET-MAD, r²SCAN+rVV10 relaxed 4 structures, and this is the lowest. The others ended +0.00, +0.00 and +0.00 eV from it. One that only DFT keeps may have little or no barrier against leaving its phase. No larger cell was searched, and no other phase unless this film or a like one fell into it. Every atom was free, with no symmetry. The other functionals' values are single points on that structure and on its crystal's. By our own marks, a film keeps its phase if at most a twentieth of its middle layers' bonds break, as few are new, and as vectors they lie within 0.35 Å of the crystal's on average. A bond that moves by over 1.2 Å counts as broken.", "known_errors": ["r²SCAN+rVV10's bare surface energies, as means over Wulff shapes, against 17 measured on oxides, nearly all by calorimetry on powders: 28% off on average (our mark is 25%), and 7 are too large in size; the changes between them are 79% off (mark 50%), and 37 of 49 go the right way. This missed our marks. The measurements disagree too: monoclinic ZrO2 has 3.45 J/m² by its heat of solution (Radha et al., 2009), and 1.93 by that of adsorbing water (Drazin and Castro, 2015).", "r²SCAN+rVV10's shifts of the outer atoms, against 18 from diffraction on TiO2, Al2O3, MgO and ZnO: 64% off on average (our mark is 40%), and 12 are too large in size; 16 of 18 have the right sign. This missed our marks.", "The crystals' ionisation energies in HSE06, one-shot or self-consistent, against 9 from photoemission on oxides and GaN: 7% off on average (our mark is 10%), and 3 are too large in size; the changes between them are 71% off (mark 50%), and 24 of 27 go the right way. This missed our marks.", "A search with twice the effort, from another seed, found a lower form, by over 0.02 J/m², in 0 of 40 bare films that keep their phase. The largest gain was 0.00 J/m², or 0% of their mean surface energy.", "The records give the forms so found, but a film with no such start may have missed as much.", "In PBEsol, Quantum ESPRESSO's energies for each area differ from VASP's by 1.1% on average, in 82 of our bare films.", "On average over the 319 of our bare ZrO2 films that had both, one-shot HSE06 differs from self-consistent HSE06 by 0.2% in the energy for each area, +0.05 eV (+0.6%) in the ionisation energy and +0.12 eV (+2.4%) in the gap."], "doubts": ["Some of these results are doubtful; see the notes after them."], "thickness_at_the_crystal's_density_nm": 1.5, "r²SCAN+rVV10_phase": "Of the 42 bonds that its middle has as cut, it has broken 4, and it has made 2 new. As vectors they lie 0.67 Å from the crystal's. The coordination there is 6.6. So it has left its phase, as it was cut. Of the compound's crystals that we calculated, each turned and strained to fit, the nearest to its middle is monoclinic (P2₁/c), with the atoms a root-mean-square 0.09 Å off, and the next is non-polar orthorhombic (Pbcn), at 0.37 Å.", "energies": {"about": "The film's energy over that of its crystal under the same strain, for the area of its two faces, so it's their mean.", "excess_energy_J_per_m2": {"r²SCAN+rVV10": 1.571, "r²SCAN": 1.332, "PBEsol": 1.145, "LDA": 1.314, "one-shot HSE06": 1.149, "HSE06": 1.146, "spread_as_percent_of_the_main_value": 27}, "the_compound's_usual_phase": "monoclinic (P2₁/c)", "the_film's_energy_over_that_phase's_crystal_meV_per_cation": {"r²SCAN+rVV10": 574.4, "r²SCAN": 505.2, "PBEsol": 475.7, "LDA": 554.6, "one-shot HSE06": 481.9, "HSE06": 481.1}, "its_own_crystal's_part_of_that_meV_per_cation": {"r²SCAN+rVV10": 111.5, "r²SCAN": 112.7, "PBEsol": 138.3, "LDA": 167.6, "one-shot HSE06": 143.3, "HSE06": 143.4}}, "r²SCAN+rVV10_stress": {"about": "The film's stress beyond its crystal's, as the mean of its two faces. It's positive where a face would shrink, and x is along the cell's first axis.", "excess_stress_N_per_m": {"xx": -7.12, "yy": -3.08, "xy": 0.01}, "the_crystal's_own_GPa": {"xx": 11.94, "yy": 10.05, "xy": -0.01}}, "r²SCAN+rVV10_polarisation": {"the_crystal's_bound_charge_by_formal_charges": "0.78 e on each face of the cell (44 μC/cm²), positive on the bottom"}, "levels_eV": {"the_top's_vacuum_over_the_bottom's": {"r²SCAN+rVV10": 0.01, "r²SCAN": 0.01, "PBEsol": 0.01, "LDA": 0.01, "HSE06": 0.01}, "about_the_edges": "Against the vacuum beside each face. The film's own edges are its last filled and first empty levels, wherever in the film they lie.", "the_film's_own_edges": {"r²SCAN+rVV10": {"top": {"ionisation_energy": 7.61, "electron_affinity": 3.66}, "bottom": {"ionisation_energy": 7.6, "electron_affinity": 3.65}, "gap": 3.95}, "one-shot HSE06": {"top": {"ionisation_energy": 8.34, "electron_affinity": 3.23}, "bottom": {"ionisation_energy": 8.33, "electron_affinity": 3.21}, "gap": 5.11}, "HSE06": {"top": {"ionisation_energy": 8.32, "electron_affinity": 3.33}, "bottom": {"ionisation_energy": 8.31, "electron_affinity": 3.32}, "gap": 4.99}}}, "r²SCAN+rVV10_structure": {"about": "Coordinations are Hoppe's effective ones, with their weighted bond lengths. An anion's charge is Bader's, with its hydrogens'. A face's anions are those down to 1.2 Å under its outer layer of cations.", "space_group_within_0.05_A": "P2_1/c", "its_cut_leaves_two_like_faces": false, "the_crystal": {"coordination": 6.4, "bond_A": 2.158, "bader_charge_e": 2.68, "anions": ["4 O on 3 cations at 2.14 Å, -1.33 e", "4 O on 4 cations at 2.24 Å, -1.34 e"]}, "layers_of_cations_from_the_top": {"coordination": [5.1, 6.6, 6.6, 6.6, 6.6, 5.1], "bond_A": [2.088, 2.144, 2.148, 2.147, 2.143, 2.088], "bader_charge_e": [2.58, 2.66, 2.67, 2.67, 2.66, 2.58]}, "spacings_between_them_A": [2.203, 2.795, 2.247, 2.795, 2.202], "their_changes_from_the_crystal's_percent": [-11.9, 11.7, -10.2, 11.7, -12.0], "each_face's_anions_and_any_foreign_ones_inside": {"top": ["2 O on 2 cations at 1.98 Å, -1.21 e", "2 O on 4 cations at 2.27 Å, -1.39 e"], "bottom": ["2 O on 2 cations at 1.98 Å, -1.21 e", "2 O on 4 cations at 2.27 Å, -1.39 e"]}, "cell_A": [[5.214, 0.0, 0.0], [0.0, 5.431, 0.0], [0.0, 0.0, 28.3]], "fractional_positions": {"O": "0.5519 0.1240 0.7532; 0.4490 0.6241 0.7532; 0.9913 0.5969 0.6897; 0.0095 0.0969 0.6897; 0.4940 0.0600 0.6653; 0.5067 0.5600 0.6653; 0.9250 0.0010 0.6010; 0.0755 0.5011 0.6009; 0.4215 0.8170 0.5769; 0.5792 0.3171 0.5769; 0.9928 0.7535 0.5094; 0.0078 0.2535 0.5094; 0.4926 0.2172 0.4905; 0.5078 0.7172 0.4905; 0.9211 0.1531 0.4230; 0.0791 0.6532 0.4230; 0.4249 0.9690 0.3990; 0.5757 0.4691 0.3989; 0.9937 0.9095 0.3347; 0.0067 0.4095 0.3347; 0.5093 0.8724 0.3103; 0.4910 0.3724 0.3103; 0.0522 0.8444 0.2468; 0.9482 0.3444 0.2468", "Zr": "0.3233 0.3339 0.7163; 0.6775 0.8339 0.7163; 0.1988 0.8237 0.6384; 0.8019 0.3237 0.6384; 0.7036 0.9908 0.5397; 0.2969 0.4908 0.5397; 0.2036 0.9798 0.4602; 0.7968 0.4798 0.4602; 0.6987 0.1461 0.3615; 0.3017 0.6461 0.3615; 0.1774 0.1348 0.2837; 0.8230 0.6348 0.2837"}}, "notes_on_the_results": {"doubts": ["This film has left the phase that it was cut from, so its values are those of what it became, and its energy for each area isn't that phase's surface energy. "]}, "run_times": ["a crystal's r²SCAN+rVV10 relaxation in VASP, with steps from PET-MAD, 11 runs (12 to 24 atoms): 274 to 1,537 s each on 16 vCPUs (AMD EPYC, Intel Xeon).", "a search of the faces with the learned potential PET-MAD, 2 runs (36 atoms): 186 to 284 s each on 16 vCPUs (AMD EPYC).", "a film's r²SCAN+rVV10 relaxation in VASP, with steps from PET-MAD, 9 runs (36 atoms): 801 to 2,300 s each on 16 vCPUs (AMD EPYC, Intel Xeon).", "relaxations with the learned potential PET-MAD (36 atoms): 63 s on 8 vCPUs (AMD EPYC).", "a film's single points in VASP, in r²SCAN+rVV10, r²SCAN, PBEsol and the LDA, with Bader's charges by critic2 (36 atoms): 567 s on 16 vCPUs (AMD EPYC).", "a film's one-shot HSE06 single point in VASP, after one in r²SCAN+rVV10 (36 atoms): 464 s on 16 vCPUs (AMD EPYC).", "a film's HSE06 single point in VASP, after one in r²SCAN+rVV10 (36 atoms): 1,760 s on 32 vCPUs (Intel Xeon).", "a crystal's single points in VASP, in r²SCAN+rVV10, r²SCAN, PBEsol and the LDA, with Bader's charges by critic2, 2 runs (12 atoms): 222 to 232 s each on 8 vCPUs (AMD EPYC, Intel Xeon).", "a crystal's one-shot HSE06 single point in VASP, after one in r²SCAN+rVV10, 4 runs (12 atoms): 152 to 197 s each on 8 vCPUs (AMD EPYC).", "a crystal's HSE06 single point in VASP, after one in r²SCAN+rVV10, 2 runs (12 atoms): 718 to 1,018 s each on 16 vCPUs (AMD EPYC).", "a crystal's single points in VASP, in r²SCAN+rVV10, r²SCAN, PBEsol and the LDA, with Bader's charges by critic2, 2 runs (12 atoms): 179 to 240 s each on 16 vCPUs (AMD EPYC).", "a crystal's HSE06 single point in VASP, after one in r²SCAN+rVV10, 2 runs (12 atoms): 1,148 to 1,197 s each on 32 vCPUs (AMD EPYC).", "a crystal's r²SCAN+rVV10 relaxation in VASP, with steps from PET-MAD, 2 runs (12 atoms): 330 to 446 s each on 8 vCPUs (Intel Xeon)."]}